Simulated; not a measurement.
{"formula": "C30H26CuN4O4", "space_group": "P-1", "property": "relaxed structure and formation energy", "method": {"name": "r²SCAN+rVV10", "program": "dft", "known_error": "On molecular and organic crystals with hydrogen in our tests, none with a Hubbard U, it put 14 formation energies 0.1 eV per atom below their measured enthalpies, and made volumes 5% too small, on average. Its competing phases and elements may have used any of our builds. Put on one zero, their energies agreed within 0.13 meV per atom in nine of ten, but about one magnetic run in fifty ended in another state."}, "notes": ["The hull is built from a list of measured and predicted phases of these elements, in the same method. Most of those were relaxed by a learned potential and then loosely by DFT, which in a few left the potential's cell as it was.", "In our tests the cohesive energies of 22 transition metals missed by 0.4 eV per atom on average, and a compound carries its elements' errors in proportion.", "The formation energy leaves out zero-point energy, which matters with so much hydrogen, and in our tests those of compounds rich in N–H bonds lay 0.06 to 0.19 eV per atom below their measured enthalpies.", "The cohesive energy is relative to free atoms, and not to free molecules.", "An organic compound can lie far above the hull and still keep, since its bonds change only over high barriers.", "The groups are judged by their atoms' distances, and leave out bonds to metals.", "A label such as N1 counts that element's sites, in the structure's order.", "The formation energy is relative to N₂ molecules, H₂ molecules, fcc Cu, graphite and O₂ molecules.", "Our list of phases has no other structure of this formula, so none was compared.", "r²SCAN binds monovalent Cu in oxides too weakly against divalent Cu and the metal, by about 0.1 eV for each Cu atom in our test against measurement. So it makes Cu₂O unstable against CuO and Cu, though the real one is stable.", "Without a U, the gap in r²SCAN+rVV10 of a compound with moments on an open d shell can be several times too narrow.", "r²SCAN+rVV10 can choose the wrong magnetic order, or give one to a crystal that really has none."], "caution": "Some of these results are doubtful; see the notes after them.", "structure": {"cell": {"a": 7.011, "b": 7.314, "c": 12.716, "alpha": 101.04, "beta": 93.97, "gamma": 102.96}, "sites": [["N", "2i", 0.1605, 0.264, 0.0103], ["N", "2i", 0.2296, 0.5479, 0.9646], ["H", "2i", 0.0428, 0.3004, 0.8596], ["H", "2i", 0.1076, 0.3992, 0.7003], ["H", "2i", 0.0908, 0.7997, 0.3025], ["H", "2i", 0.1381, 0.5753, 0.3096], ["H", "2i", 0.2124, 0.1297, 0.3458], ["H", "2i", 0.233, 0.2222, 0.5438], ["H", "2i", 0.2276, 0.6511, 0.9196], ["H", "2i", 0.3497, 0.6891, 0.4832], ["H", "2i", 0.3481, 0.2324, 0.2108], ["H", "2i", 0.3685, 0.7813, 0.6834], ["H", "2i", 0.3776, 0.1613, 0.7124], ["H", "2i", 0.4382, 0.4788, 0.6647], ["H", "2i", 0.4805, 0.878, 0.1114], ["Cu", "1a", 0, 0, 0], ["C", "2i", 0.0435, 0.671, 0.3353], ["C", "2i", 0.0897, 0.1707, 0.3832], ["C", "2i", 0.056, 0.7247, 0.4556], ["C", "2i", 0.101, 0.2236, 0.4944], ["C", "2i", 0.0796, 0.8304, 0.6817], ["C", "2i", 0.094, 0.8806, 0.8018], ["C", "2i", 0.1337, 0.3622, 0.9354], ["C", "2i", 0.2262, 0.7288, 0.5209], ["C", "2i", 0.2376, 0.7798, 0.6323], ["C", "2i", 0.2851, 0.3953, 0.0945], ["C", "2i", 0.3271, 0.5765, 0.0664], ["C", "2i", 0.3732, 0.3724, 0.1911], ["C", "2i", 0.4472, 0.7399, 0.1343], ["C", "2i", 0.4723, 0.2844, 0.7681], ["C", "2i", 0.4928, 0.5347, 0.2591], ["O", "2i", 0.0327, 0.0332, 0.1576], ["O", "2i", 0.2253, 0.8388, 0.8576]], "relaxed_in": "r²SCAN+rVV10", "before_relaxation": {"source": "a measured one from the Crystallography Open Database", "space_group": "P-1", "cell": {"a": 7.262, "b": 7.607, "c": 12.962, "alpha": 99.69, "beta": 96.39, "gamma": 104.78}, "sites": [["N", "2i", 0.1521, 0.2625, 0.0075], ["N", "2i", 0.2207, 0.5358, 0.96], ["H", "2i", 0.0417, 0.3012, 0.8688], ["H", "2i", 0.0592, 0.3889, 0.6768], ["H", "2i", 0.0955, 0.7996, 0.3275], ["H", "2i", 0.161, 0.6226, 0.3411], ["H", "2i", 0.1795, 0.1426, 0.3497], ["H", "2i", 0.1883, 0.2234, 0.5299], ["H", "2i", 0.22, 0.6171, 0.9213], ["H", "2i", 0.3405, 0.7179, 0.5172], ["H", "2i", 0.347, 0.262, 0.2069], ["H", "2i", 0.3522, 0.7947, 0.699], ["H", "2i", 0.3887, 0.1882, 0.7313], ["H", "2i", 0.4483, 0.4739, 0.6818], ["H", "2i", 0.4723, 0.8414, 0.1058], ["Cu", "1a", 0, 0, 0], ["C", "2i", 0.0672, 0.6885, 0.3557], ["C", "2i", 0.074, 0.1712, 0.3756], ["C", "2i", 0.0742, 0.7394, 0.4745], ["C", "2i", 0.0785, 0.2192, 0.484], ["C", "2i", 0.0876, 0.8343, 0.6946], ["C", "2i", 0.0949, 0.8828, 0.8124], ["C", "2i", 0.1225, 0.3552, 0.9333], ["C", "2i", 0.2351, 0.7454, 0.5439], ["C", "2i", 0.2426, 0.792, 0.6535], ["C", "2i", 0.2811, 0.3938, 0.0903], ["C", "2i", 0.3225, 0.5672, 0.0601], ["C", "2i", 0.3696, 0.3765, 0.187], ["C", "2i", 0.4467, 0.7271, 0.1261], ["C", "2i", 0.4711, 0.2922, 0.7778], ["C", "2i", 0.4921, 0.5343, 0.2526], ["O", "2i", 0.0282, 0.0375, 0.1552], ["O", "2i", 0.2185, 0.8455, 0.8731]]}}, "values": {"formation_energy_eV_per_atom": -0.154, "energy_above_hull_meV_per_atom": 166, "cohesive_energy_eV_per_atom": 5.18, "band_gap_eV": 1.9, "gap_is_direct": false, "least_direct_gap_eV": 2.18, "density_g_per_cm3": 1.53, "volume_Å3_per_atom": 9.53, "magnetic_order": "ferromagnetic", "kind_of_order_is_decided_in_this_method": false, "net_moment_μB_per_formula_unit": 1.0, "covalent_groups_of_non_metals_per_formula_unit": {"C7H6N2": 2, "C8H7O2": 2}, "dimensions_of_bonding": 0, "is_polar": false, "nearest_neighbours_Å": {"N–H": 1.03, "H–C": 1.08, "C–O": 1.25, "N–C": 1.33, "C–C": 1.39, "Cu–O": 1.96}, "neighbours": {"N1": "2 C at 1.33 and 1.39 Å (106° apart) and 1 Cu at 1.98 Å", "N2": "1 H at 1.03 Å and 2 C at 1.34 and 1.38 Å (C–N–C 107°)", "H1, H2, H3, H4, H5, H6, H8, H9, H10, H11, H12 and H13": "1 C at 1.08 to 1.10 Å", "H7": "1 N at 1.03 Å, facing 1 O at 1.71 Å (N–H···O 174°)", "Cu": "4 O (2 at 1.96 and 2 at 2.75 Å) and 2 N at 1.98 Å [CuO₂N₂ square]", "C1": "3 H (2 at 1.09 and 1 at 1.10 Å) and 1 C at 1.50 Å", "C2, C4, C8, C9, C12, C13, C14 and C15": "1 H at 1.08 to 1.09 Å and 2 C at 1.39 to 1.40 Å (C–C–C 116 to 122°)", "C3 and C5": "3 C at 1.40 to 1.50 Å", "C6": "2 O at 1.25 and 1.28 Å (123° apart) and 1 C at 1.49 Å", "C7": "1 H at 1.08 Å and 2 N at 1.33 and 1.34 Å (N–C–N 113°)", "C10 and C11": "1 N at 1.38 to 1.39 Å and 2 C at 1.39 to 1.41 Å", "O1": "1 C at 1.28 Å and 1 Cu at 1.96 Å (C–O–Cu 110°)", "O2": "1 C at 1.25 Å and 1 Cu at 2.75 Å (C–O–Cu 74°)"}, "shortest_distances_of_other_pairs_Å": {"Cu–C": 2.68}, "lowest_mixture_of_other_formulas": [{"formula": "C", "share_of_atoms": 0.439}, {"formula": "NH3·H2O", "space_group": "Pbca", "share_of_atoms": 0.431, "formation_energy_eV_per_atom": -0.675}, {"formula": "CH4", "space_group": "I-43m", "share_of_atoms": 0.115, "formation_energy_eV_per_atom": -0.258, "structure_is_from": "the Materials Project"}, {"formula": "Cu", "share_of_atoms": 0.015}], "energy_above_that_mixture_meV_per_atom": 166}, "measured": ["Measured at an unlisted temperature: a = 7.262 Å, b = 7.607 Å, c = 12.962 Å, α = 99.69°, β = 96.39° and γ = 104.78° (Song et al., Acta Crystallographica E, 2008; COD 2218511). The relaxed volume is 8.0% smaller. In the measured cell, the relaxed fractional coordinates put every atom but H within 0.30 Å of its measured place, and every H within 0.48 Å. A measured place of H is often rough, above all where it was found with X-rays, which hardly see H and put it too near the atom that it is bonded to."], "notes_on_the_results": {"notes": ["DFT reaches this structure both by itself and after a learned potential has taken the relaxation's first steps. No distortion of lower symmetry was looked for, except any that an order of spins or orbitals brings, so the crystal may be unstable against one.", "Its volume ends 8% smaller than in the measured structure from which it began. The calculation leaves out thermal and zero-point expansion.", "The strongest bonds, judged by their lengths, form separate CuC₃₀O₄N₄H₂₆ groups, and the shortest contact between those is H–O at 1.71 Å. Between atoms other than H it is N–O at 2.74 Å.", "The magnetic order is undecided, since the lowest states are too close to rank with confidence. The spins lie 7.0 Å or more apart and hardly couple, so they would be paramagnetic at all but the lowest temperatures.", "The band gap runs from the top of the valence bands at the zone-boundary point k = (0, 0.5, 0) in the majority spin to the bottom of the conduction bands at the zone-boundary point k = (0.5, 0, −0.5) in the other. The least direct gap within one spin lies at the zone-boundary point k = (0.5, 0, −0.5). Here k is in the reciprocal axes of the conventional cell."]}, "run_times": {"relaxation_and_ground_state": ["The learned potential PET-MAD, first guess at the structure, which DFT may not use (65 atoms): 43 s on 4 vCPUs (AMD EPYC).", "r²SCAN+rVV10 single point, 17 runs: from 7 s (65 atoms, 12 k-points, light settings) to 25 s (65 atoms, 18 k-points, spin-polarised, light settings) on 16 vCPUs, summing to 4.2 min.", "r²SCAN+rVV10 relaxation, 7 runs (spin-polarised): from 33 s (65 atoms, 18 k-points, 2 steps) to 2.1 min (65 atoms, 18 k-points, 15 steps) on 16 vCPUs, summing to 8.5 min.", "r²SCAN+rVV10 single point with band energies, 2 runs (65 atoms, 80 k-points, spin-polarised): 69 s (bands at 67 k-points) and 86 s (bands at 90 k-points) on 16 vCPUs (AMD EPYC).", "Together these used 4.1 vCPU-hours."]}}